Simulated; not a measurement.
{"material": "amorphous Si₉₀Zr₁₀ oxynitride with 42% N", "nominal_atomic_percent": {"N": 26.17, "O": 36.14, "Si": 33.93, "Zr": 3.77}, "how_its_cells_were_made": "The learned potential PET-MAD-S 1.6 cooled 6 melts of about 100 atoms (starting temperature 3700 to 4300 K) at 82 to 95 K/ps, with its pressure corrected to DFT's, to 45% of their starting temperature, and then to 300 K in a few ps. VASP, in r²SCAN+rVV10 without spin, then relaxed each glass's atoms and volume at 0 K. Springs kept the hot anions from pairing. So fast a quench leaves more disorder than a real glass has, and the composition may really crystallise or unmix.", "cell": "Number 3 of 6. One cell's values scatter about the glass's.", "atoms_in_the_cell": {"N": 26, "O": 35, "Si": 34, "Zr": 3}, "structure": {"method": "A learned potential's quench, last relaxed in r²SCAN+rVV10 by our DFT code.", "cubic_cell_side_angstrom": 10.679, "positions_angstrom": {"N": [[4.48, 1.85, 9.1], [7.36, 10.01, 8.2], [9.18, 3.39, 5.64], [9.92, 4.89, 1.43], [10.01, 0.39, 10.22], [9.21, 0.67, 4.67], [0.89, 6.52, 8.34], [2.23, 1.67, 4.33], [9.69, 1.23, 7.34], [0.86, 10.36, 5.86], [6.06, 7.96, 9.79], [6.87, 7.91, 6.37], [8.24, 8.59, 3.95], [4.61, 3.68, 7.3], [5.44, 7.99, 3.83], [2.47, 5.25, 7.12], [4.54, 9.86, 9.66], [5.61, 5.26, 0.05], [8.46, 0.21, 2.05], [4.74, 0.92, 3.54], [3.17, 7.44, 9.11], [2.41, 9.8, 2.99], [9.24, 5.77, 3.84], [0.67, 9.01, 8.77], [10.49, 9.19, 3.22], [4.98, 5.93, 5.75]], "O": [[7.23, 4.37, 1.91], [2.69, 1.61, 7.06], [3.59, 3.06, 2.44], [10.43, 5.79, 6.07], [0.54, 6.86, 3.1], [7.71, 5.44, 6.17], [0.09, 3.86, 7.74], [2.28, 8.15, 6.53], [4.97, 5.48, 2.96], [3.27, 10.28, 5.33], [6.54, 7.02, 1.69], [3.29, 4.08, 4.86], [10.42, 7.09, 10.49], [0.36, 0.85, 1.97], [3.01, 4.69, 9.71], [1.17, 4.15, 3.32], [6.98, 0.13, 10.46], [9.24, 9.35, 6.43], [6.05, 9.71, 1.89], [6.94, 2.12, 4.53], [3.77, 1.02, 0.92], [8.97, 7.44, 1.73], [3.01, 7.0, 4.17], [6.14, 1.78, 1.55], [1.11, 9.41, 0.67], [8.9, 7.67, 8.31], [6.23, 5.8, 8.25], [9.05, 2.92, 3.11], [2.12, 0.44, 9.65], [4.22, 8.02, 1.1], [8.12, 6.0, 10.27], [8.91, 2.44, 0.66], [8.3, 3.0, 8.42], [5.2, 1.27, 6.33], [6.53, 10.22, 5.0]], "Si": [[6.9, 0.31, 1.42], [3.7, 0.63, 10.01], [9.02, 10.09, 3.52], [9.52, 7.55, 3.25], [0.79, 10.23, 9.97], [0.03, 5.28, 2.97], [6.42, 6.27, 6.64], [9.97, 0.09, 6.12], [8.7, 3.71, 1.75], [6.6, 6.33, 9.81], [9.31, 6.31, 0.66], [6.26, 9.64, 9.43], [0.76, 5.23, 7.17], [0.95, 9.98, 2.18], [4.24, 2.03, 7.39], [2.1, 0.75, 5.83], [3.83, 4.72, 6.23], [6.03, 5.46, 1.71], [4.55, 6.56, 4.19], [6.74, 8.62, 4.77], [2.51, 3.24, 3.72], [5.52, 8.21, 2.12], [8.58, 2.24, 4.51], [1.93, 8.12, 8.05], [10.36, 7.61, 8.99], [4.58, 1.8, 2.09], [9.67, 1.01, 1.1], [9.49, 2.92, 7.27], [4.35, 8.21, 10.14], [3.21, 0.3, 3.83], [8.06, 8.75, 7.33], [9.07, 5.11, 5.37], [2.53, 5.87, 8.77], [5.84, 0.98, 4.87]], "Zr": [[4.82, 3.91, 9.33], [8.46, 1.06, 8.99], [1.75, 8.54, 4.59]]}}, "density": {"method": "The volume that VASP's r²SCAN+rVV10 gave after the learned potential's quench.", "known_error": "It was 4% from the measured density (root mean square) in 45 oxide glasses and dense films.", "g_per_cm3": 2.94}, "thermal_conductivity": {"method": "Calculated by the harmonic theory of Allen and Feldman, in r²SCAN+rVV10 without spin, by our plane-wave PAW DFT code. That relaxed the cell's atoms again at its volume, to 0.003 eV/Å, and found its force constants by perturbation theory, at 500 eV and Γ. They were interpolated to 4×4×4 wavevectors, with the long-ranged forces of the Born charges. A mode's diffusivity sums its couplings to the others by the heat flux, and we gave that sum's delta function a Gaussian's standard deviation of 1.7 meV, which is four spacings of the lower half of the modes. The modes have Bose–Einstein statistics, and the structure is frozen at every temperature. Anharmonicity, the long free paths of sound waves, any electrons' heat and a film's interfaces are left out.", "known_error": "It usually reads low, and it failed its check on films. For about 55 bulk oxide glasses at room temperature, it gave a median 0.8 of the measured value, and 0.65 to 1.1 for eight in ten. About a quarter of those were measured as diffusivities, which we multiplied by our own heat capacities. For 19 oxide and nitride films the median was 0.8 too, but that range was 0.5 to 1.6, and it predicted the changes between one laboratory's films no better than assuming none. In–Zn and In–Ga–Zn oxides read 0.45 to 0.75, and no oxide of Hf or Zr could be checked. Other temperatures are nearly unchecked, and the cold values can be much lower still, as Si₃N₄'s was at 100 K.", "at_300_k_w_per_m_k": 1.04, "along_x_y_and_z_at_300_k_w_per_m_k": [1.05, 1.05, 1.02], "by_temperature_w_per_m_k": {"100 K": 0.428, "150 K": 0.65, "200 K": 0.817, "250 K": 0.943, "300 K": 1.04, "400 K": 1.18, "500 K": 1.26, "600 K": 1.32}}, "dielectric_response": {"method": "Perturbation theory in r²SCAN+rVV10 by our DFT code, on a shifted 2×2×2 mesh, with the ions' part from the harmonic modes at Γ. One soft mode can dominate that part in a cell.", "known_error": "These weren't themselves checked against measurements. In 356 oxide cells both constants were a median 2% above those of a method in VASP, whose static constant erred by about 25% against measured oxides. That one was 1.6 to 1.8 times too high for five of nine films with much La or Zr, and only 0.4 to 0.6 of the four highest measured constants, those of Nb₂O₅, SrTa₂O₆, LaLuO₃ and a bismuth borate.", "electronic_dielectric_constant": 3.15, "static_dielectric_constant": 6.71, "mean_born_charges_e": {"N": -2.24, "O": -1.89, "Si": 3.28, "Zr": 4.27}}, "run_times": ["r²SCAN+rVV10 relaxation, perturbation theory with a field and Allen–Feldman sums in our DFT code (98 atoms): 378 s on 16 vCPUs (AMD EPYC)."]}